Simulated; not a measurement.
{"formula": "La6Ru2PdBr3", "space_group": "C2/m", "property": "electric field gradients and quadrupole couplings", "method": {"name": "r²SCAN+rVV10", "program": "dft", "known_error": "In our tests on 74 crystals, 83 quadrupole couplings of various elements lay typically 10% from the measured ones, and within 25% four times in five, though small ones can be far off."}, "notes": ["The gradients are for atoms at rest. Vzz is the tensor's principal value of largest size. A coupling is the size of eQVzz/h, for the isotope's tabulated quadrupole moment Q (Stone, IAEA, INDC(NDS)-0833, 2021). A site's number counts its element's sites in the structure's order.", "At La1, La2, La3 and Ru, a coarser mesh of k-points may change the gradient by up to a quarter, or by 0.04 × 10²¹ V/m² where it is small."], "caution": "Some of these results are doubtful; see the notes after them.", "values": {"sites": {"La1": {"Vzz_1e21_V_per_m2": -2.26, "asymmetry": 0.7, "isotope": "139La", "quadrupole_coupling_size_MHz": 11.2, "highest_NQR_line_MHz": 2.28}, "La2": {"Vzz_1e21_V_per_m2": -1.05, "asymmetry": 0.8, "isotope": "139La", "quadrupole_coupling_size_MHz": 5.21, "highest_NQR_line_MHz": 1.04}, "La3": {"Vzz_1e21_V_per_m2": 6.86, "asymmetry": 0.65, "isotope": "139La", "quadrupole_coupling_size_MHz": 34.2, "highest_NQR_line_MHz": 6.99}, "Ru": {"Vzz_1e21_V_per_m2": -7.35, "asymmetry": 0.8, "isotope": "101Ru", "quadrupole_coupling_size_MHz": 81.8, "highest_NQR_line_MHz": 22.4}, "Pd": {"Vzz_1e21_V_per_m2": null}, "Br1": {"Vzz_1e21_V_per_m2": 3.07, "asymmetry": 0.88, "Vzz_axis": "at 42° to its shortest bond (to La)", "isotope": "79Br", "quadrupole_coupling_size_MHz": 22.9, "highest_NQR_line_MHz": 12.9}, "Br2": {"Vzz_1e21_V_per_m2": 2.0, "asymmetry": 0.53, "Vzz_axis": "at 39° to its shortest bond (to La)", "isotope": "79Br", "quadrupole_coupling_size_MHz": 14.9, "highest_NQR_line_MHz": 7.8}}}, "structure": {"cell": {"a": 19.637, "b": 4.146, "c": 9.268, "beta": 111.16}, "sites": [["La", "4i", 0.1588, 0, 0.1174], ["La", "4i", 0.1794, 0, 0.5572], ["La", "4i", 0.4816, 0, 0.7635], ["Ru", "4i", 0.3386, 0, 0.669], ["Pd", "2a", 0, 0, 0], ["Br", "2c", 0, 0, 0.5], ["Br", "4i", 0.3325, 0, 0.166]], "relaxed_in": "r²SCAN+rVV10", "starting_structure": "a calculated one from the Alexandria database"}, "ground_state": {"method": "r²SCAN+rVV10", "program": "dft", "energy_above_hull_meV_per_atom": 0, "magnetic_order": "none"}, "notes_on_the_results": {"notes": ["In 10²¹ V/m², Vzz comes out as −9.36 (asymmetry 0.77) at Pd. That isn't given as a value, since it's what is left of large parts that cancel, on which our codes have disagreed.", "By Löwdin's projections, Br1's p orbital along the axis of Vzz holds 1.76 electrons, and the two across it 1.82 each on average; Br2's p orbital along the axis of Vzz holds 1.77 electrons, and the two across it 1.82 each on average. These counts move charge from anions to cations, so they compare only between sites with like neighbours, and to about 0.03 electron. In our tests an imbalance of under 0.2 electron followed the gradient poorly.", "Where the asymmetry is near 1, Vzz's sign and axis say little."]}, "run_times": {"this_property": ["r²SCAN+rVV10 single point with electric field gradients, 2 runs (12 atoms): 40 s (288 k-points) and 45 s (525 k-points) on 16 vCPUs (Intel Xeon).", "r²SCAN+rVV10 single point (12 atoms, 288 k-points): 47 s on 16 vCPUs (Intel Xeon).", "Together these used 35 vCPU-minutes."]}}